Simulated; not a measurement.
{"formula": "SmAg2Ge2", "space_group": "I4/mmm", "property": "electric field gradients and quadrupole couplings", "method": {"name": "r²SCAN", "program": "our DFT code", "known_error": "In our tests on 74 crystals, 83 quadrupole couplings of various elements lay typically 10% from the measured ones, and within 25% four times in five, though small ones can be far off."}, "notes": ["The gradients are for atoms at rest. Vzz is the tensor's principal value of largest size. A coupling is the size of eQVzz/h, for the isotope's tabulated quadrupole moment Q (Stone, IAEA, INDC(NDS)-0833, 2021).", "In our tests on five metals of lanthanides with 4f in the core, each relaxed in both codes, our DFT code's and VASP's gradients at atoms other than the lanthanide and Pt differed by up to a quarter, and small ones and their asymmetries by more.", "Any hyperfine field from the 4f moments of Sm is left out.", "The remaining notes are on the crystal's structure and ground state.", "Sm is calculated as trivalent, with its 4f electrons held in the core, so their moment and levels are left out. Its PAW file is pslibrary's, regenerated with an added f projector that was set by agreement with VASP."], "caution": "Some of these results are doubtful; see the notes after them.", "structure": {"cell": {"a": 4.243, "c": 11.085}, "sites": [["Sm", "2a", 0, 0, 0], ["Ag", "4d", 0, 0.5, 0.25], ["Ge", "4e", 0, 0, 0.3911]], "relaxed_in": "r²SCAN", "starting_structure": "a calculated one from the Materials Project"}, "values": {"sites": {"Sm": {"Vzz_1e21_V_per_m2": null}, "Ag": {"Vzz_1e21_V_per_m2": -3.26, "asymmetry": 0.0}, "Ge": {"Vzz_1e21_V_per_m2": 5.01, "asymmetry": 0.0, "Vzz_axis": "along c (towards a neighbouring Ge)", "isotope": "73Ge", "quadrupole_coupling_size_MHz": 23.7, "highest_NQR_line_MHz": 3.95}}}, "ground_state": {"method": "r²SCAN", "program": "our DFT code", "energy_above_hull_meV_per_atom": 0, "magnetic_order_without_4f_moments": "none"}, "notes_on_the_results": {"notes": ["In 10²¹ V/m², Vzz comes out as +3.95 (asymmetry 0.00) at Sm. That isn't given as a value, since the 4f electrons are frozen as a round shell, which leaves out their own gradient.", "By Löwdin's projections, Ge's p orbital along the axis of Vzz holds 0.96 electrons, and the two across it 1.16 each on average. These counts move charge from anions to cations, so they compare only between sites with like neighbours, and to about 0.03 electron. In our tests such counts followed large changes of a gradient, but not always those of about 10%.", "At Ag, a coarser mesh of k-points may change the gradient by up to a quarter, or by 0.04 × 10²¹ V/m² where it is small."]}, "run_times": {"this_property": ["Our DFT code, r²SCAN single point with electric field gradients, 2 runs (5 atoms): 18 s (1,944 k-points) and 31 s (4,000 k-points) on 4 vCPUs (AMD EPYC).", "Our DFT code, r²SCAN single point (5 atoms, 864 k-points): 15 s on 4 vCPUs (AMD EPYC).", "Together these used 4.3 vCPU-minutes."]}}